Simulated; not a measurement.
{"formula": "MgNiCuZn", "space_group": "F-43m", "property": "orbital make-up of the electronic states", "method": {"name": "r²SCAN, with Löwdin's projections of the states", "program": "our DFT code", "known_error": "In our tests on 61 crystals, our DFT code and VASP agreed within 0.05 eV on a centre and 1 point on a share nine times in ten, but another choice of orbitals often changes a share by 10 to 60% of itself, and typically moves a centre by 0.1 eV, or by 0.3 for an early metal's d and 0.7 for a metal's p."}, "notes": ["Our DFT code projects the states on free atoms' orbitals, made orthogonal by Löwdin's method, and our own script averages over energy, so counts and shares are approximate.", "A shell's centre is the mean energy of the middle 80% of its filled states, over all its element's atoms, and its marks are the means around their 10% and 90% points. Its count includes its share of the bonds, so a formally empty shell has one too.", "In our tests against measurement (in arXiv:1505.05245 and arXiv:2007.11150), r²SCAN put the d states of Zn and Cd 1.6 to 3.2 eV too high.", "Energies are from the Fermi level, and states are counted down to −12 eV, or −17 for Zn 3d. A shell may have gaps between its marks, so its centre is a mean and needn't be a level. Weight in a distant band can pull a mark far out, and the centre too.", "Densities of states are of both spins, and are converged to about 5%, except beside narrow peaks and in dips. Those at the Fermi level are averaged over about 0.1 eV, so beside a steep edge they take in its tail."], "caution": "Some of these results are doubtful; see the notes after them.", "values": {"filled_shells": {"Ni 3d": {"electrons_per_atom": 9.1, "centre_eV": -1.58, "lower_mark_eV": -2.8, "upper_mark_eV": -0.9}, "Cu 3d": {"electrons_per_atom": 9.8, "centre_eV": -3.35, "lower_mark_eV": -4.1, "upper_mark_eV": -2.5}, "Zn 3d": {"electrons_per_atom": 10.0, "centre_eV": -7.37, "lower_mark_eV": -7.5, "upper_mark_eV": -7.1}}, "states_at_the_fermi_level_per_eV_per_atom": 0.39, "mean_states_per_eV_per_atom_in_ranges_from_the_fermi_level": {"−1.5 to 0 eV": 1.09, "−0.3 to 0 eV": 0.44, "0 to 0.3 eV": 0.37, "0 to 1.5 eV": 0.29}, "shares_at_the_fermi_level_percent": {"Ni 3d": 38, "Cu 3d": 5, "Zn 3d": 1, "the rest": 56}, "states_at_the_fermi_level_per_eV_per_atom_of_its_element": {"Ni 3d": 0.59, "Cu 3d": 0.08, "Zn 3d": 0.008}}, "structure": {"cell": {"a": 5.919}, "sites": [["Mg", "4a", 0, 0, 0], ["Ni", "4c", 0.25, 0.25, 0.25], ["Cu", "4d", 0.75, 0.75, 0.75], ["Zn", "4b", 0.5, 0.5, 0.5]], "relaxed_in": "r²SCAN", "starting_structure": "a calculated one from the Open Quantum Materials Database"}, "ground_state": {"method": "r²SCAN", "program": "our DFT code", "energy_above_hull_meV_per_atom": 86, "magnetic_order": "none"}, "notes_on_the_results": {"notes": ["Within 1.5 eV of the Fermi level the density of states, per eV and atom and averaged over about 0.1 eV, is highest (3.63) at −1.40 eV. It stays above half of that from −1.53 to −1.23 eV, which reaches beyond those 1.5 eV. Within 1.5 eV of the Fermi level it is lowest (0.21) at the upper end of that range.", "The rest of the states lies in shells that aren't named, such as most elements' outer s, or in no orbital, as between the atoms. At the Fermi level it is so large that the named shells are a poor description. Most metals' empty p shells aren't projected on, so their neighbours' counts and shares take in part of that weight."]}, "run_times": {"this_property": ["Our DFT code, r²SCAN single point with density of states (4 atoms, 10×10×10 k-mesh, 19×19×19 k-mesh for the density of states): 24 s on 4 vCPUs (Intel Xeon)."]}}